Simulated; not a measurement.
{"formula": "Cs3Cu2I5", "space_group": "Pnma", "property": "relaxed structure and ground state", "method": {"name": "PBE0", "program": "dft", "in_general": "The crystal is relaxed with density functional theory in a plane-wave PAW code, using PBE0, a hybrid functional with a quarter of exact exchange, with spin. DFT starts from a learned potential's guess (PET-MAD or PET-OMat) where that lies near the starting structure, and from the starting structure too where the guess goes far. A few collinear magnetic orders are tried wherever a moment survives, and the relaxation keeps the starting symmetry unless such an order lowers it. All this is at 0 K, for perfectly ordered crystals, without zero-point energy, spin–orbit coupling, a Hubbard U or long-range dispersion forces. Here r²SCAN relaxes each crystal first and searches its magnetic orders. PBE0 then relaxes it again on a coarser k-mesh, and its energy is corrected to the usual mesh by the change that r²SCAN shows between the two. In HSE06, where we tested it, that leaves an error of about 2 meV per atom in an insulator, and up to 20 in a metal. Where both functionals give a crystal no moments and a gap of over 0.15 eV, and r²SCAN shows that the coarser mesh displaces its structure, that is corrected in the same way.", "caveats": ["PBE0 is meant for wide gaps. In our tests, those that it put under 5 eV were 0.5 eV too wide on average, though ZnO's and AgCl's were a little too narrow.", "Spin–orbit coupling, which is left out, may narrow this gap. In our tests on 207 iodides, pooled over methods from PBE and r²SCAN to hybrids and G₀W₀, it took 0.2 eV off the gap in the median, and up to 0.5."]}, "values": {"volume_Å3_per_atom": 45.02, "density_g_per_cm3": 4.28, "formation_energy_eV_per_atom": -1.206, "band_gap_eV": 4.42, "least_direct_gap_eV": 4.42, "magnetic_order": "none"}, "structure": {"cell": {"a": 10.382, "b": 11.776, "c": 14.729}, "sites": [["Cs", "4c", 0.092, 0.25, 0.0486], ["Cs", "8d", 0.0504, 0.5127, 0.3268], ["Cu", "4c", 0.2114, 0.25, 0.4574], ["Cu", "4c", 0.2464, 0.25, 0.6311], ["I", "4c", 0.1613, 0.25, 0.7915], ["I", "4c", 0.292, 0.25, 0.291], ["I", "4c", 0.4641, 0.25, 0.013], ["I", "8d", 0.1932, 0.5638, 0.0506]], "relaxed_in": "PBE0", "starting_structure": "a measured one from the Crystallography Open Database", "before_relaxation": {"space_group": "Pnma", "cell": {"a": 10.174, "b": 11.653, "c": 14.362}, "sites": [["Cs", "4c", 0.0948, 0.25, 0.0506], ["Cs", "8d", 0.0524, 0.5103, 0.3217], ["Cu", "4c", 0.2125, 0.25, 0.4527], ["Cu", "4c", 0.2409, 0.25, 0.6299], ["I", "4c", 0.1574, 0.25, 0.7931], ["I", "4c", 0.3012, 0.25, 0.2837], ["I", "4c", 0.4682, 0.25, 0.0108], ["I", "8d", 0.1918, 0.5609, 0.0516]]}}, "measured": ["Measured at an unlisted temperature: a = 10.174 Å, b = 11.653 Å and c = 14.362 Å (Jiang et al., RSC Advances, 2023; COD 7246300). The relaxed volume is 5.8% larger. In the measured cell, the relaxed fractional coordinates put every atom within 0.15 Å of its measured place."], "notes_on_the_results": {"notes": ["Relaxed Cs₃Cu₂I₅: space group Pnma, 40 atoms in the primitive cell, 45.02 Å³ per atom, 4.28 g/cm³", "Neighbours: Cs1 has 8 I at 3.84 to 4.13 Å and 1 Cu at 3.95 Å [CsI₈ triangular dodecahedron]. Cs2 has 9 I at 3.92 to 4.45 Å and 2 Cu at 4.01 and 4.21 Å. Cu1 has 1 Cu at 2.58 Å and 4 I (1 at 2.59, 1 at 2.60 and 2 at 2.77 Å) [CuI₄ tetrahedron, angles 105 to 118°]. Cu2 has 3 I (1 at 2.52 and 2 at 2.57 Å) and 1 Cu at 2.58 Å [CuI₃, flat, with angles of 117 and 121°]. I1 and I3 have 1 Cu at 2.52 to 2.60 Å and 5 Cs at 3.85 to 4.13 Å. I2 has 1 Cu at 2.59 Å and 6 Cs at 3.91 to 4.45 Å. I4 has 2 Cu at 2.57 and 2.77 Å (58° apart) and 5 Cs at 3.84 to 4.37 Å.", "Formation energy: −1.206 eV per atom, from bcc Cs (space group Im-3m), fcc Cu (space group Fm-3m) and solid I₂ (space group Cmce).", "Magnetism: no moments.", "r²SCAN had relaxed the crystal to 43.66 Å³ per atom.", "Band gap (PBE0): 4.42 eV, direct, at Γ. Spin–orbit coupling, which is left out, may narrow this gap. In our tests on 207 iodides, pooled over methods from PBE and r²SCAN to hybrids and G₀W₀, it took 0.2 eV off the gap in the median, and up to 0.5. On this structure r²SCAN's gap is 2.85 eV, and direct. PBE0 is meant for wide gaps. In our tests, those that it put under 5 eV were 0.5 eV too wide on average, though ZnO's and AgCl's were a little too narrow."]}, "run_times": {"this_calculation": ["The learned potential PET-MAD, first guess at the structure, which DFT may not use (40 atoms): 18 s on 4 vCPUs (AMD EPYC).", "r²SCAN single point, 2 runs (40 atoms): 27 s (8 k-points, spin-polarised) and 28 s (24 k-points) on 16 vCPUs (AMD EPYC).", "r²SCAN single point (40 atoms, 4 k-points): 27 s on 4 vCPUs (AMD EPYC).", "r²SCAN relaxation, 2 runs (40 atoms): 28 s (24 k-points, 2 steps) and 67 s (8 k-points, 6 steps) on 16 vCPUs.", "PBE0 relaxation (40 atoms, 4 k-points, 6 steps): 4.4 min on 32 vCPUs (AMD EPYC).", "r²SCAN single point with band energies, 2 runs (40 atoms, 8 k-points): 18 s (bands at 5 k-points) and 3.0 min (bands at 42 k-points) on 16 vCPUs (AMD EPYC).", "PBE0 single point (40 atoms, 4 k-points): 53 s on 32 vCPUs (Intel Xeon).", "Together these used 4.4 vCPU-hours."]}}